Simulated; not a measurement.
{"formula": "Cs2RuCl6", "space_group": "Fm-3m", "property": "band gap", "method": {"name": "HSE06, without phonons or spin–orbit coupling", "program": "dft", "known_error": "In our one test on a magnet of a 4d or 5d metal HSE06's gap was about 2 eV wider than the measured one, and in 44 magnetic insulators of 3d metals it missed by 0.7 eV on average."}, "notes": ["Whether the gap is direct is judged in the zone of the magnetic cell, which is twice as large as the crystal's primitive cell and folds its bands.", "The remaining notes are on the crystal's structure and ground state.", "r²SCAN+rVV10 can choose the wrong magnetic order, or give one to a crystal that really has none."], "caution": "The crystal's structure or ground state is in some doubt; see the notes after the results.", "structure": {"cell": {"a": 10.119}, "sites": [["Cs", "8c", 0.25, 0.25, 0.25], ["Ru", "4a", 0, 0, 0], ["Cl", "24e", 0.2316, 0, 0]], "relaxed_in": "r²SCAN+rVV10", "starting_structure": "a calculated one from the Materials Cloud three-dimensional crystals database, as copied in the data set Massive Atomic Diversity"}, "values": {"band_gap_eV": 1.74, "gap_type": "direct", "least_direct_gap_eV": 1.74}, "ground_state": {"method": "r²SCAN+rVV10", "program": "dft", "energy_above_hull_meV_per_atom": 0, "band_gap_eV": 0.36, "magnetic_order": "antiferromagnetic"}, "notes_on_the_results": {"notes": ["The remaining notes are on the crystal's structure and ground state.", "A distortion to a lower symmetry strains the crystal by up to 1.3% and shifts atoms by up to 0.02 Å, which is averaged out in the structure that is given.", "The ground state leaves out spin–orbit coupling, which is strong on Ru, and can change or remove the moments, and with them the order and any gap."]}, "run_times": {"this_property": ["HSE06 single point with band energies (18 atoms, 15 k-points, bands at 6 k-points, spin-polarised): 56 s on 16 vCPUs (AMD EPYC)."]}}